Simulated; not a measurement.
{"formula": "Mg6GaGe2", "space_group": "Immm", "property": "optical response and colour of a metal", "method": {"name": "r²SCAN", "program": "dft", "known_error": "In our tests on 21 metals, its reflectance near 633 nm missed the measured one by 4 percentage points in the median, but by 19 to 28 in copper, TiN and AuAl₂, and in an earlier test by 38 in VN."}, "notes": ["The spectrum is that of independent particles, without local fields or spin–orbit coupling. The free electrons' damping isn't calculated, but taken as 0.1 eV. The transitions between bands are smeared by 0.1 eV, and their lifetimes, which would smooth peaks and dips, are left out.", "A reflectance is a flat surface's at normal incidence, and the colour is that of its mirror reflection in daylight. They and ε are means over polarisations. The film is free-standing and has that mean ε, and the sunlight is AM1.5G. The sphere is far smaller than the wavelength, and a value for a range is a mean over photon energy.", "The lowest plasmon is taken as the first energy at which ε₁ rises through zero with an ε₂ under 2, or under 5 if that zero is sharp. The strongest peak of energy loss can lie far higher."], "structure": {"cell": {"a": 4.481, "b": 6.429, "c": 13.632}, "sites": [["Mg", "4g", 0, 0.2531, 0], ["Mg", "8l", 0, 0.2515, 0.3341], ["Ga", "2b", 0, 0.5, 0.5], ["Ge", "4j", 0.5, 0, 0.3327]], "relaxed_in": "r²SCAN", "starting_structure": "a calculated one, made by putting other elements into a structure from the Materials Project or the Crystallography Open Database and relaxing it with the learned potential PET-OMat"}, "values": {"unscreened_plasma_energy_of_free_electrons_eV": 3.3, "least_unscreened_plasma_energy_over_polarisations_eV": 3.1, "polarisation_of_plasmon_and_onset": "along a", "lowest_plasmon_eV": 1.33, "interband_onset_eV": null, "width_of_clear_window_above_plasmon_eV": 0.0, "reflectance_percent": {"450 nm": 59, "550 nm": 44, "633 nm": 36, "650 nm": 34}, "permittivity_at_633_nm": {"ε1": 16, "ε2": 2.3}, "interband_ε2": {"0.5 eV": 36, "0.75 eV": 11, "1 eV": 6.1, "1.25 eV": 2.8, "1.5 eV": 1.9, "2 eV": 2.4, "3 eV": 43, "5 eV": 5.5}, "colour_CIELAB": {"L*": 72, "a*": -1, "b*": -15, "C*": 15}, "sunlight_absorbed_by_an_opaque_piece_percent": 56, "daylight_through_a_10_nm_film_percent": 33, "width_of_hyperbolic_range_eV": 0.0, "absorption_of_a_small_sphere_in_water_um2_per_um3": {"400 to 700 nm": 3.6, "700 to 1350 nm": 8.3}, "mean_interband_ε2_from_800_to_2500_nm": 8.8}, "ground_state": {"method": "r²SCAN", "program": "dft", "energy_above_hull_meV_per_atom": 31, "magnetic_order": "none"}, "notes_on_the_results": {"notes": ["The free electrons' plasma energy is 3.30 eV (3.6 along a, 3.1 along b and 3.2 along c). The plasmon is given for light polarised along a, where the crystal conducts best. With the transitions between bands, the lowest plasmon lies at 1.33 eV, where that polarisation's ε₁ rises through zero and ε₂, with the free electrons' part, is 3.2. With such a loss a zero counts only if its width is under a fifth of its energy, and this one's width is 0.23 eV, which depends on the assumed damping. By axis, the lowest plasmons are: 1.33 eV along a, none under 8 eV (a zero at 1.07 eV is too damped) along b and none under 8 eV (a zero at 1.08 eV is too damped) along c.", "Up to 8 eV, the mean ε₂ of the transitions between bands has a local peak of 44 at 2.9 eV. For light polarised along a, the ε₂ of the transitions between bands is already over 1 at 0.3 eV, the lowest energy that is looked at, so no onset is given. It is over 1 at the plasmon, so no clear window, in which it would stay under 1, opens there.", "At 633 nm, depending on the polarisation, it reflects 30% along a, 38% along b and 39% along c, a contrast of 9 points.", "Between 0.5 and 5 eV, a small sphere of it in water absorbs with its most prominent peak at 1.21 eV, where its cross-section for each volume is 15 μm² per μm³ and ε is −3.5 + 4.3i for the polarisation that absorbs most. By 5 eV that cross-section has risen further, to 76. The sphere's plasmon needs ε₁ near −3.5 and a small ε₂.", "From 1.08 eV to 1.33 eV, ε₁ is negative for one polarisation and positive for another, and that is the widest of several such stretches. But to count as hyperbolic it has to be larger in size than ε₂ in both, and no such range is 0.05 eV wide. Within that stretch it comes nearest at 1.20 eV, where ε is −3.8 + 4.4i along a, 3.1 + 3.9i along b and 2.9 + 3.1i along c."]}, "run_times": {"this_property": ["r²SCAN single point with independent-particle optics (9 atoms, 320 k-points, 160-point k-mesh for the optics, 107 bands, k·p interpolation between the k-points): 78 s on 4 vCPUs (AMD EPYC)."]}}